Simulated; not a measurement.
{"formula": "Ba6PdIn", "space_group": "C2/m", "property": "relaxed structure and formation energy", "method": {"name": "r²SCAN+rVV10", "program": "dft", "known_error": "On layered crystals in our tests, it missed measured formation enthalpies by 0.08 eV per atom and volumes by 1.9% on average. Its competing phases and elements may have used any of our builds. Put on one zero, their energies agreed within 0.13 meV per atom in nine of ten, but about one magnetic run in fifty ended in another state."}, "notes": ["A learned potential took the relaxation's first steps, and DFT finished it. No distortion of lower symmetry was looked for, except any that an order of spins or orbitals brings, so the crystal may be unstable against one.", "The hull is built from a list of measured and predicted phases of these elements, in the same method. Most of those were relaxed by a learned potential and then loosely by DFT, which in a few left the potential's cell as it was.", "In our tests the cohesive energies of 22 transition metals missed by 0.4 eV per atom on average, and a compound carries its elements' errors in proportion.", "The states at the Fermi level are averaged over about 0.1 eV.", "A label such as Ba1 counts that element's sites, in the structure's order.", "The formation energy is relative to bcc Ba, fcc Pd (ferromagnetic in r²SCAN+rVV10, unlike the real metal; the moments lower that metal by about 10 meV per Pd atom) and fcc In.", "Our list of phases has no other structure of this formula, so none was compared.", "r²SCAN+rVV10 can give a metal moments that are too large, or that the real one lacks, and can choose the wrong order."], "caution": "Some of these results are doubtful; see the notes after them.", "values": {"formation_energy_eV_per_atom": -0.234, "energy_above_hull_meV_per_atom": 108, "cohesive_energy_eV_per_atom": 2.79, "band_gap_eV": 0.0, "states_at_fermi_level_per_eV_per_atom": 0.83, "unenhanced_sommerfeld_coefficient_mJ_per_K2_per_mol_of_atoms": 1.95, "density_g_per_cm3": 4.06, "volume_Å3_per_atom": 53.48, "magnetic_order": "ferromagnetic", "kind_of_order_is_decided_in_this_method": false, "net_moment_μB_per_formula_unit": 1.31, "dimensions_of_bonding": 2, "is_polar": false, "nearest_neighbours_Å": {"Ba–Pd": 3.12, "Ba–In": 3.48}, "neighbours": {"Ba1": "1 Pd at 3.15 Å and 1 In at 3.48 Å (Pd–Ba–In 169°)", "Ba2": "1 Pd at 3.12 Å and 1 In at 3.54 Å (Pd–Ba–In 95°)", "Pd": "6 Ba (4 at 3.12 and 2 at 3.15 Å) [octahedron]", "In": "6 Ba (2 at 3.48 and 4 at 3.54 Å) [octahedron, angles 77 to 103°]"}, "lowest_mixture_of_other_formulas": [{"formula": "Ba3In", "space_group": "P6_3/m", "share_of_atoms": 0.464, "formation_energy_eV_per_atom": -0.361, "structure_is_from": "OQMD"}, {"formula": "Ba10Pd3", "space_group": "C2", "share_of_atoms": 0.464, "formation_energy_eV_per_atom": -0.3, "structure_is_from": "our own calculations"}, {"formula": "Ba5Pd2In", "space_group": "I4/mcm", "share_of_atoms": 0.071, "formation_energy_eV_per_atom": -0.486, "structure_is_from": "Alexandria"}], "energy_above_that_mixture_meV_per_atom": 108}, "structure": {"cell": {"a": 8.519, "b": 13.262, "c": 7.91, "beta": 106.76}, "sites": [["Ba", "4i", 0.2673, 0, 0.7958], ["Ba", "8j", 0.1919, 0.166, 0.2578], ["Pd", "2a", 0, 0, 0], ["In", "2d", 0, 0.5, 0.5]], "relaxed_in": "r²SCAN+rVV10", "before_relaxation": {"source": "a calculated one from the Alexandria database", "space_group": "C2/m", "cell": {"a": 8.569, "b": 13.397, "c": 8.062, "beta": 105.77}, "sites": [["Ba", "4i", 0.262, 0, 0.7845], ["Ba", "8j", 0.2008, 0.164, 0.2521], ["Pd", "2a", 0, 0, 0], ["In", "2d", 0, 0.5, 0.5]]}}, "notes_on_the_results": {"notes": ["A rougher run with slight opposed spins ended close enough in energy to parallel spins that those may not be the lowest, so the kind of order isn't decided.", "The strongest bonds, judged by their lengths, form layers, and the shortest contact between those is Ba–Ba at 4.29 Å.", "The Ba–Ba contact of 4.29 Å isn't counted as a bond, but is at most 5% longer than the bonds in Ba metal, so the crystal's bonding may well be three-dimensional after all."]}, "run_times": {"relaxation_and_ground_state": ["The learned potential PET-MAD, first guess at the structure, which DFT may not use (8 atoms): 10 s on 4 vCPUs (AMD EPYC).", "r²SCAN+rVV10 single point, 3 runs (8 atoms): from 15 s (84 k-points, light settings) to 70 s (3×3×3 k-mesh, spin-polarised) on 4 vCPUs (Intel Xeon), summing to 1.7 min.", "r²SCAN+rVV10 single point, 14 runs (spin-polarised, light settings): from 15 s (8 atoms, 96 k-points) to 2.1 min (32 atoms, 24 k-points) on 16 vCPUs, summing to 10 min.", "r²SCAN+rVV10 relaxation, 10 runs: from 14 s (8 atoms, 96 k-points, 6 steps) to 4.3 min (16 atoms, 48 k-points, spin-polarised, 5 steps) on 16 vCPUs, summing to 18 min.", "r²SCAN+rVV10 single point with band energies (8 atoms, 240 k-points, bands at 177 k-points, spin-polarised): 75 s on 16 vCPUs (Intel Xeon).", "Together these used 7.8 vCPU-hours."]}}